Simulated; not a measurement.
{"formula": "Fe2B2O5", "space_group": "P-1", "property": "relaxed structure and ground state", "method": {"name": "BLYP", "program": "dft", "in_general": "The crystal is relaxed with density functional theory in a plane-wave PAW code, using BLYP, a GGA functional, with spin. DFT starts from a learned potential's guess (PET-MAD or PET-OMat) where that lies near the starting structure, and from the starting structure too where the guess goes far. A few collinear magnetic orders are tried wherever a moment survives, and the relaxation keeps the starting symmetry unless such an order lowers it. All this is at 0 K, for perfectly ordered crystals, without zero-point energy, spin–orbit coupling, a Hubbard U or long-range dispersion forces.", "caveats": ["The ground state's runs didn't search the filling of the open d or f shell, so a state of lower energy, perhaps with a gap, may have been missed."]}, "structure": {"cell": {"a": 3.219, "b": 6.427, "c": 9.328, "alpha": 103.92, "beta": 90.17, "gamma": 92.05}, "sites": [["Fe", "2i", 0.2093, 0.3678, 0.1064], ["Fe", "2i", 0.2266, 0.787, 0.6532], ["B", "2i", 0.3158, 0.3141, 0.6409], ["B", "2i", 0.3516, 0.8748, 0.1682], ["O", "2i", 0.2559, 0.0836, 0.1762], ["O", "2i", 0.2451, 0.2711, 0.4934], ["O", "2i", 0.2896, 0.5156, 0.7347], ["O", "2i", 0.2647, 0.6977, 0.0562], ["O", "2i", 0.4282, 0.1426, 0.7022]], "relaxed_in": "BLYP", "starting_structure": "a calculated one from the Materials Project", "before_relaxation": {"space_group": "P-1", "cell": {"a": 3.212, "b": 6.18, "c": 9.302, "alpha": 104.31, "beta": 90.26, "gamma": 91.57}, "sites": [["Fe", "2i", 0.241, 0.363, 0.1009], ["Fe", "2i", 0.2489, 0.7955, 0.6412], ["B", "2i", 0.3022, 0.3229, 0.6447], ["B", "2i", 0.3427, 0.8731, 0.1682], ["O", "2i", 0.2337, 0.0867, 0.178], ["O", "2i", 0.2376, 0.2768, 0.4969], ["O", "2i", 0.2536, 0.527, 0.7396], ["O", "2i", 0.2562, 0.6892, 0.0566], ["O", "2i", 0.4327, 0.1441, 0.703]]}}, "values": {"volume_Å3_per_atom": 10.4, "density_g_per_cm3": 3.78, "formation_energy_eV_per_atom": -1.836, "band_gap_eV": 0.0, "magnetic_order": "antiferromagnetic", "net_spin_moment_μB_per_formula_unit": 0.0, "largest_atomic_spin_moment_μB": 3.36}, "notes_on_the_results": {"notes": ["Relaxed Fe₂B₂O₅: space group P-1, 18 atoms in the primitive cell, 10.40 Å³ per atom, 3.78 g/cm³", "Neighbours: Fe1 and Fe2 have 6 O at 2.00 to 2.29 Å [FeO₆ octahedron, uneven bonds, angles 61 to 110°]. B1 and B2 have 3 O at 1.35 to 1.43 Å. O1, O3 and O4 have 1 B at 1.37 to 1.38 Å and 3 Fe at 2.08 to 2.29 Å. O2 has 1 B at 1.35 Å and 2 Fe at 2.00 and 2.17 Å. O5 has 2 B at 1.42 and 1.43 Å (135° apart) and 1 Fe at 2.29 Å. The shortest Fe–Fe distance is 3.00 Å.", "Formation energy: −1.836 eV per atom, from ferromagnetic bcc Fe (space group Im-3m), α-rhombohedral B (space group R-3m) and O₂ molecules.", "Magnetism: antiferromagnetic, with no net moment. Spins are parallel out to 3.43 Å, and opposed in all of the Fe2–Fe2 pairs at 4.29 Å and in all at 4.51 Å. The spins form alternating (011) layers, 4.6 Å apart. The moments within atomic spheres, whose radii are about 0.4 of each atom's shortest bond and so grow with it, are Fe1 ±3.36, Fe2 ±3.33, O1 ±0.10, O2 ±0.08, O3 ±0.10, O4 ±0.09 μB.", "This is the lowest state found from 36 collinear starts. On the structure relaxed from parallel spins, rougher runs with fewer k-points give the states these energies in meV per Fe, by the share of pairs that are opposed: this order (none of Fe1–Fe2 at 3.00 Å, none of Fe1–Fe1 at 3.22 Å, all of Fe2–Fe2 at 4.29 Å and none at 4.67 Å), −7.9; none of Fe1–Fe2 at 3.00 Å, none of Fe1–Fe1 at 3.22 Å, all of Fe2–Fe2 at 4.29 Å and all at 4.67 Å, −5.1; none of Fe1–Fe2 at 3.00 Å, none of Fe1–Fe1 at 3.22 Å, none of Fe2–Fe2 at 4.29 Å and all at 4.67 Å, −3.0; parallel, 0; all of Fe1–Fe2 at 3.00 Å, none of Fe1–Fe1 at 3.22 Å, none of Fe2–Fe2 at 4.29 Å and none at 4.67 Å, +86. With the full k-points, and relaxed only where that promised a gain, this state lies 7.8 meV per Fe below parallel spins. Relaxing this order promised next to no gain, so its structure is the one to which the parallel start relaxed. The list leaves out further states, from −0.4 up.", "Band gap (BLYP): none, so it is a metal. The density of states at the Fermi level, averaged over about 0.1 eV, is 0.40 per eV per atom."]}, "run_times": {"this_calculation": ["The learned potential PET-OMat, first guess at the structure, which DFT may not use (18 atoms): 10 s on 4 vCPUs (AMD EPYC).", "BLYP single point, 2 runs (18 atoms): 10 s (108 k-points, light settings) and 22 s (48 k-points, spin-polarised) on 4 vCPUs (AMD EPYC).", "BLYP single point, 45 runs (spin-polarised): from 7 s (18 atoms, 120 k-points, light settings) to 2.6 min (72 atoms, 144 k-points) on 16 vCPUs, summing to 14 min.", "BLYP relaxation, 3 runs (spin-polarised): from 67 s (18 atoms, 200 k-points, 9 steps) to 3.0 min (72 atoms, 72 k-points, 11 steps) on 16 vCPUs (AMD EPYC), summing to 5.8 min.", "BLYP single point with band energies (36 atoms, 288 k-points, bands at 334 k-points, spin-polarised): 2.6 min on 16 vCPUs (AMD EPYC).", "Together these used 6.1 vCPU-hours."]}}